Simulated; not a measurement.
{"formula": "Ba2SmOsO6", "space_group": "Fm-3m", "property": "dielectric response", "method": {"name": "r²SCAN finite displacements for the vibrations and the Born charges, by forces and Berry phases, and HSE06 perturbation theory for the electronic permittivity, at 0 K, in its magnetic order and averaged over that order's domains", "program": "our DFT code", "known_error": "In our tests of this method on magnetic insulators in which HSE06 gave a value, most of them with a U, the electronic permittivity was typically 5% from the measured one (12 crystals, whose mean errors reached 10%), and the static one typically 7% (15, many measured at room temperature, whose mean errors reached 21%), but no tested crystal had 4f in the core or had a moment on a 4d or 5d metal."}, "notes": ["Perturbation theory here doesn't take r²SCAN with spin, so the electronic permittivity is HSE06's, on the same structure.", "The indices and the reflectance, at normal incidence, hold well below the gap and above the vibrations, and the polarisability is by Clausius and Mossotti's relation.", "Tensors have x along a and y in the plane of a and b, and a Born tensor is that of the atom at its site's listed position, with a row for each direction of the field.", "The listed frequencies are harmonic, at Γ and transverse, with each degenerate set given once, and a negative one is imaginary. Stability away from Γ wasn't calculated.", "The values leave out spin–orbit coupling.", "The remaining notes are on the crystal's structure and ground state.", "Sm is calculated as trivalent, with its 4f electrons held in the core, so their moment and levels are left out. Its PAW file is pslibrary's, regenerated with an added f projector that was set by agreement with VASP.", "Sm's empty 4f level may really lie below the conduction band, and narrow the gap.", "The ground state's values with spin–orbit coupling are our DFT code's without it, plus the changes that VASP finds in r²SCAN, since our DFT code can't add it with our PAW files that hold 4f electrons in the core.", "The magnetic orders were compared without spin–orbit coupling, which is strong on Os, and can change which is lowest.", "r²SCAN can choose the wrong magnetic order, or give one to a crystal that really has none."], "caution": "Some of these results are doubtful; see the notes after them.", "values": {"static_permittivity": null, "electronic_permittivity": 4.78, "ionic_permittivity": null, "refractive_index": 2.19, "principal_refractive_indices": [2.187, 2.187, 2.187], "birefringence": 0.0, "reflectance_below_the_gap": 0.139, "electronic_polarisability_Å3_per_formula_unit": 20.2, "static_permittivity_tensor": null, "electronic_permittivity_tensor": [[4.78, 0, 0], [0, 4.78, 0], [0, 0, 4.78]], "born_charges_e": [{"site": "Ba", "mean": 2.73}, {"site": "Sm", "mean": 5.31}, {"site": "Os", "mean": 5.67}, {"site": "O", "mean": -2.74, "tensor": [[-4.72, 0, 0], [0, -1.75, 0], [0, 0, -1.75]]}], "infrared_active_frequencies_cm-1": [91, 190, 312, 560], "permittivity_that_each_adds": null, "other_optical_frequencies_cm-1": [-48, 92, 251, 346, 630, 801], "highest_polar_longitudinal_frequency_cm-1": 724}, "structure": {"cell": {"a": 8.473}, "sites": [["Ba", "8c", 0.25, 0.25, 0.25], ["Sm", "4a", 0, 0, 0], ["Os", "4b", 0.5, 0.5, 0.5], ["O", "24e", 0.2685, 0, 0]], "relaxed_in": "r²SCAN", "starting_structure": "a calculated one from the Materials Project"}, "ground_state": {"method": "r²SCAN", "program": "our DFT code", "energy_above_hull_meV_per_atom": 0, "magnetic_order_without_4f_moments": "antiferromagnetic"}, "notes_on_the_results": {"notes": ["The static permittivity is too unsure to count as a result. A vibration at Γ is imaginary, at 48i cm⁻¹, so in r²SCAN the crystal would distort, unless zero-point motion or heat holds it. The ions' response holds only at a minimum. Moving the atoms along the vibration at 48i cm⁻¹ would lower the space group to I4/m, R-3 or C2/m, or further, depending on how its components are combined. As calculated, the static permittivity would be 25.4.", "The lowest optical vibration's kinetic energy is 100% O, and the highest one's 100% O.", "Where the gap without exact exchange is narrow or closed, as it is here, HSE06's electronic permittivity can be far off.", "Whether it has a gap depends on its magnetic state, since it is a metal in at least one other that was tried.", "The structure's symmetry forbids piezoelectricity.", "For comparison, the crystal was relaxed again and calculated wholly in PBEsol, with a U of 2.5 eV on Os. Its volume there is 1.7% smaller. Its gap on the k-mesh is then 0.68 eV. That gives a mean electronic permittivity of 6.11 and no firm static one, with the lowest vibration at 77i cm⁻¹. That relaxation, and any run in PBEsol with phonons or Berry phases, count in this record's times, but not in its values.", "The remaining notes are on the crystal's structure and ground state.", "Without a U, the gap in r²SCAN of a compound with moments on an open d shell can be several times too narrow."]}, "run_times": {"this_property": ["Our DFT code, r²SCAN finite-difference Γ-point phonons with their ground state (20 atoms, 72 k-points, spin-polarised): 8.6 min on 16 vCPUs (AMD EPYC).", "Our DFT code, r²SCAN single point with Berry-phase polarisation, 13 runs (20 atoms, 245 k-points, spin-polarised): 11 to 83 s each on 16 vCPUs (AMD EPYC), summing to 7.0 min.", "Our DFT code, HSE06 single point (20 atoms, 36 k-points, spin-polarised): 4.1 min on 16 vCPUs (AMD EPYC).", "Our DFT code, HSE06 DFPT permittivity and Born charges with their ground state (20 atoms, 36 k-points, 144-point k-mesh for the field's response in a reduced basis, 2×2×2 k-mesh for the exact exchange in that response, spin-polarised): 66 min on 32 vCPUs (AMD EPYC).", "Our DFT code, PBEsol+U single point, 2 runs (20 atoms, spin-polarised): 12 s (36 k-points) and 28 s (150 k-points) on 4 vCPUs (AMD EPYC).", "Our DFT code, PBEsol+U single point (20 atoms, 256 k-points, spin-polarised): 16 s on 16 vCPUs (AMD EPYC).", "Our DFT code, PBEsol+U relaxation (20 atoms, 64 k-points, spin-polarised, 5 steps): 27 s on 16 vCPUs (AMD EPYC).", "Our DFT code, PBEsol+U single point with band energies, 2 runs (20 atoms, 150 k-points, spin-polarised): 11 s (bands at 12 k-points) and 18 s (bands at 68 k-points) on 16 vCPUs (AMD EPYC).", "Our DFT code, PBEsol+U DFPT Γ-point phonons, permittivity and Born charges with their ground state (20 atoms, 72 k-points, 144-point k-mesh for the field's response in a reduced basis, spin-polarised): 16 min on 16 vCPUs (AMD EPYC).", "Together these used 45 vCPU-hours."]}}